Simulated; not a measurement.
{"subject": "InSb with Mg on 6.25% of the In sites (9.0×10²⁰ cm⁻³)", "series": ["Dopants on 6.25% of the In sites of InSb (9.0×10²⁰ cm⁻³)", "Mg on In in InSb"], "host": {"name": "InSb", "space_group": "F-43m", "conventional_vectors_ang": {"a": [6.521, 0.0, 0.0], "b": [0.0, 6.521, 0.0], "c": [0.0, 0.0, 6.521]}, "about": "Its lattice was relaxed beforehand in our DFT code, with r²SCAN+rVV10.", "conduction_edge_at": "Γ", "valence_edge_at": "Γ"}, "cell": {"about": "One neutral dopant in a periodic cell with the undoped lattice, so the dopants form an ordered array, all of them substitutional, with no pairs, clusters or compensating defects. It doesn't show whether so much can be dissolved, or how much of it would be active in a real sample. In particular, one neutral dopant can't form a negative DX centre by taking another's electron.", "formula": "In15Sb16Mg", "nearest_dopants_apart_ang": 11.3, "vectors_ang": [[-6.521, 6.521, 6.521], [6.521, -6.521, 6.521], [6.521, 6.521, -6.521]]}, "structure": {"method": "r²SCAN in VASP 6.6.1 (our patched build), on a k-mesh of 3×3×3, through Γ, with our own optimiser. PBEsol first relaxed 6 starts with no symmetry in a cell of 64 atoms: the dopant on its site, with its neighbours moved out or in, with a bond broken in either of two ways, and shaken. r²SCAN then relaxed the lowest few there, each with the symmetry that it nearly had, and the best once more with no symmetry and a bond stretched. The lowest, and up to three others that might be lower at this concentration, were then relaxed in this cell. A form with less symmetry is taken only if it's lower by about 0.03 eV. In r²SCAN, a dopant whose valence differs from the replaced atom's began with a moment, and unless one is given lost it, or was lower without it. A hybrid's own relaxation, which wasn't run, might trap a carrier that this leaves free.", "site": "In site, beside 4 Sb", "point_group": "-43m", "keeps_the_site's_symmetry": true, "dopant's_move_ang": 0.0, "bonds_ang": ["Sb 2.784", "Sb 2.784", "Sb 2.784", "Sb 2.784"], "the_replaced_atom's_bonds_ang": ["Sb 2.824", "Sb 2.824", "Sb 2.824", "Sb 2.824"], "atoms_near_the_dopant_ang": ["Mg 0.000 0.000 0.000", "Sb 1.607 -1.607 -1.607", "Sb -1.607 1.607 -1.607", "Sb -1.607 -1.607 1.607", "Sb 1.607 1.607 1.607"]}, "lattice_strain": {"method": "r²SCAN in VASP 6.6.1 (our patched build): the doped cell's stress, less the undoped cell's and corrected for the plane waves' cutoff and the forces left on its atoms, over the host's stiffness. This is the strain that would free the cell, to first order, averaged over the dopant's orientations. It includes the free carriers' own effect. The bands below are at the undoped lattice, and the gap's further change is the undoped host's under this strain, in r²SCAN.", "known_error": "Against measured lattices, for 17 dopants in Si, Ge, diamond, GaAs, GaSb and two oxides, the median error in the strain over the dopants' density was 0.25 Å³, or 9%, with every sign right, which passed our check. In those oxides, Nb's in SrTiO₃ was 1% too large, and Sn's in In₂O₃ 37% too small. It has no layered host.", "mean_linear_strain_percent": -0.137, "linear_strain_over_the_dopants'_density_ang3": -1.52, "gap's_further_change_eV": 0.025}, "bands": {"method": "Each method is a self-consistent run in VASP 6.6.1 (our patched build) on the structure above, with a Gaussian smearing of 0.08 eV and no spin–orbit coupling. Our own script unfolds its orbitals by projecting them on the host's Bloch states. A doped cell's band edge is where most of the weight of the host's edge state has gone, so the dopant's own states may lie in the gap beyond it. Where the dopant splits degenerate states, an edge or valley is the mean of those that fold onto one k-point of the cell. Changes are from the same cell with no dopant, and an edge's own shift is against the mean potential at the cores of the host's atoms beyond the dopant's neighbours. A share on an atom is that of the weight within all the atoms' spheres. Carriers count as free where over half of their orbital (or 35%, if that gives a whole number of them) lies on the host's few states nearest the edge, or nearly all on its nearest dozen, and the edge itself holds some. Two filled orbitals that share one such state evenly count as one. The plane waves reach 330 eV, with the PAW files In_d_GW, Mg_GW and Sb_GW. The undoped host's Fermi surface for that many carriers comes from fine k-meshes of its primitive cell, in the same method, at 0 K, and gives the rigid bands' values. The unfolded band's shift and slope at 4 pairs of k-points then give the values with the dopant, and those with the same carriers in a uniform background in its place. Those points lie away from the array's Bragg planes, on HSE06's surface for the nearest of 0.5, 1, 2 or 3 carriers in the cell. An ordered array also slows an orbital just by mixing in the host's states that it folds nearby, as a random alloy wouldn't. So the slope is divided by that which the same mixture of up to 14 of the nearest would have in the rigid bands. The Fermi level and the edges keep the array's repulsion between those states, except among nearly level ones, whose mean is taken. The optical mass is ne²/ε₀ωp², with ωp unscreened, so a measured plasma edge lies lower by about √ε∞. It has no enhancement by phonons. None of these functionals has the carriers' dynamical screening, which narrows a real doped crystal's gap, and only the hybrid has part of their exchange. The absorption edge is the lowest vertical transition that the carriers don't block, whether or not it's allowed, with no excitons or band tails. The band that holds no carriers is taken to shift as its edge does. The array folds host states near the valence edge onto each other, and the dopant's self-consistent potential mixes them. The scattering potential is the root-mean-square matrix element between those that first become nearly level, about 0.27 eV from the edge and 0.68 Å⁻¹ apart, times the cell's volume. Where a second band is nearly level at the same wavevector, the mean includes the element with it too, which may be zero by symmetry. In the Born approximation the rate of scattering between them goes as its square. It isn't a mobility, and says nothing of scattering between other states. It's left out where the dopant mixes them strongly with further levels.", "known_error": "The masses missed our check against measured plasma energies: for 10 pairs of host and dopant, HSE06's median error was 32%, and the meta-GGAs' 19 to 34%. In HSE06, Mo in In₂O₃ got no mass, and counts as a miss. P in Ge was within 1%, Sn in In₂O₃ about 10% too light, C in GaAs 45% too heavy, and Nb in SrTiO₃ 65% too light. Two labs' masses for Al in ZnO themselves differ by a factor of 1.8. The rise of the absorption edge, or of the Fermi level over the valence edge, missed our check: for 10 donors in oxides and GaN, HSE06's was always above the measured one, by a median of 0.24 eV, or 82%, and the meta-GGAs' by 0.23 to 0.29 eV. It had the right order in 39 of the 41 pairs of one lab's samples that differ by over 0.05 eV. The gap's narrowing by carriers missed our check: for Si in β-Ga₂O₃ and Zn in GaAs, HSE06 gave only about 12% of that inferred from measurements, and the meta-GGAs about 5%. In our tests on F in ZnO and Al in Si, a cutoff of 620 eV with finer grids moved the meta-GGAs' change of gap, Fermi level and mass by at most 1%. For Al in 54 atoms of Si, a finer k-mesh moved HSE06's by 3%, 1% and under 1%. The array's shape matters. For 147 dopants in two shapes of cell, scaled to one concentration, r²SCAN's change of gap differed by a median of 0.012 eV (28% of it), and for one in ten by over 0.04 eV, or more than its own size. Between two shapes of cell, for 120 donors and acceptors in r²SCAN, the dopant's effect on the Fermi level differed by a median of 0.006 eV (2% of its depth), and for one in ten by over 0.04 eV (9%). Its effect on the mass differed by under 4% of the mass for nine in ten. ", "HSE06, a screened hybrid": {"k_mesh": "2×2×2, shifted off Γ", "spin": "It was run without spin.", "outcome": "Each dopant gives 1 free hole to the host's valence band, or 9.0×10²⁰ cm⁻³.", "undoped_gap_eV": 0.315, "gap_change_eV": 0.119, "conduction_edge": {"shift_eV": 0.181, "weight_kept_percent": 96, "on_the_dopant_percent": 0.8}, "valence_edge": {"shift_eV": 0.062, "weight_kept_percent": 99, "on_the_dopant_percent": 0.4}, "free_holes": {"with_the_dopant": {"fermi_level_below_the_valence_edge_eV": 0.299, "fermi_level_below_the_conduction_edge_eV": 0.733, "absorption_edge's_rise_eV": 0.692, "optical_mass_in_electron_masses": 0.402, "unscreened_plasma_energy_eV": 1.76}, "undoped_in_a_uniform_background": {"gap_change_eV": -0.018, "fermi_level_below_the_valence_edge_eV": 0.316, "absorption_edge's_rise_eV": 0.572, "optical_mass_in_electron_masses": 0.388, "unscreened_plasma_energy_eV": 1.79}, "undoped_with_rigid_bands": {"fermi_level_below_the_valence_edge_eV": 0.313, "absorption_edge's_rise_eV": 0.587, "optical_mass_in_electron_masses": 0.388, "unscreened_plasma_energy_eV": 1.79, "states_at_the_fermi_level_per_eV_cm3": 4.7e+21}}, "band_at_the_fermi_surface": {"slope_over_the_undoped_band's": 0.96, "at_each_pair_of_k_points": [0.96, 0.96, 0.96, 0.97], "with_only_the_seven_nearest_put_down_to_the_array": 0.96, "with_the_array's_own_slowing": 0.95, "weight_kept_percent": 97, "on_the_dopant_percent": 0.5, "mostly_in_its_shell": "p", "on_the_replaced_atom_when_undoped_percent": 1.3}, "scattering_potential_for_holes_eV_ang3": 29.0}, "r²SCAN, a meta-GGA": {"k_mesh": "6×6×6, shifted off Γ", "spin": "It was run without spin.", "outcome": "Each dopant gives 1 free hole to the host's valence band, or 9.0×10²⁰ cm⁻³.", "gap_change_eV": 0.147, "conduction_edge": {"shift_eV": 0.194, "weight_kept_percent": 95, "on_the_dopant_percent": 0.8}, "valence_edge": {"shift_eV": 0.046, "weight_kept_percent": 99, "on_the_dopant_percent": 0.4}, "free_holes": {"with_the_dopant": {"fermi_level_below_the_valence_edge_eV": 0.288, "fermi_level_below_the_conduction_edge_eV": 0.541, "absorption_edge's_rise_eV": 0.713, "optical_mass_in_electron_masses": 0.414, "unscreened_plasma_energy_eV": 1.73}, "undoped_in_a_uniform_background": {"gap_change_eV": 0.008, "fermi_level_below_the_valence_edge_eV": 0.305, "absorption_edge's_rise_eV": 0.591, "optical_mass_in_electron_masses": 0.398, "unscreened_plasma_energy_eV": 1.77}, "undoped_with_rigid_bands": {"fermi_level_below_the_valence_edge_eV": 0.307, "absorption_edge's_rise_eV": 0.585, "optical_mass_in_electron_masses": 0.394, "unscreened_plasma_energy_eV": 1.78, "states_at_the_fermi_level_per_eV_cm3": 4.8e+21}, "rigid_bands'_change_with_spin_orbit_coupling": {"fermi_level's_depth_eV": 0.196, "optical_mass_percent": 29}}, "band_at_the_fermi_surface": {"slope_over_the_undoped_band's": 0.95, "at_each_pair_of_k_points": [0.95, 0.95, 0.96, 0.96], "with_only_the_seven_nearest_put_down_to_the_array": 0.95, "with_the_array's_own_slowing": 0.94, "weight_kept_percent": 96, "on_the_dopant_percent": 0.5, "mostly_in_its_shell": "p", "on_the_replaced_atom_when_undoped_percent": 1.4}, "scattering_potential_for_holes_eV_ang3": 30.0}, "TASK, a meta-GGA made for band gaps": {"k_mesh": "6×6×6, shifted off Γ", "spin": "It was run without spin.", "outcome": "Each dopant gives 1 free hole to the host's valence band, or 9.0×10²⁰ cm⁻³.", "gap_change_eV": 0.188, "conduction_edge": {"shift_eV": 0.234, "weight_kept_percent": 93, "on_the_dopant_percent": 0.7}, "valence_edge": {"shift_eV": 0.046, "weight_kept_percent": 99, "on_the_dopant_percent": 0.3}, "free_holes": {"with_the_dopant": {"fermi_level_below_the_valence_edge_eV": 0.303, "fermi_level_below_the_conduction_edge_eV": 0.894, "absorption_edge's_rise_eV": 0.766, "optical_mass_in_electron_masses": 0.403, "unscreened_plasma_energy_eV": 1.76}, "undoped_in_a_uniform_background": {"gap_change_eV": 0.007, "fermi_level_below_the_valence_edge_eV": 0.322, "absorption_edge's_rise_eV": 0.604, "optical_mass_in_electron_masses": 0.385, "unscreened_plasma_energy_eV": 1.8}, "undoped_with_rigid_bands": {"fermi_level_below_the_valence_edge_eV": 0.324, "absorption_edge's_rise_eV": 0.599, "optical_mass_in_electron_masses": 0.382, "unscreened_plasma_energy_eV": 1.8, "states_at_the_fermi_level_per_eV_cm3": 4.6e+21}}, "band_at_the_fermi_surface": {"slope_over_the_undoped_band's": 0.95, "at_each_pair_of_k_points": [0.94, 0.94, 0.95, 0.95], "with_only_the_seven_nearest_put_down_to_the_array": 0.95, "with_the_array's_own_slowing": 0.94, "weight_kept_percent": 97, "on_the_dopant_percent": 0.4, "on_the_replaced_atom_when_undoped_percent": 1.3}, "scattering_potential_for_holes_eV_ang3": 28.0}, "LAK, a meta-GGA made for gaps and bonding": {"k_mesh": "6×6×6, shifted off Γ", "spin": "It was run without spin.", "outcome": "Each dopant gives 1 free hole to the host's valence band, or 9.0×10²⁰ cm⁻³.", "gap_change_eV": 0.128, "conduction_edge": {"shift_eV": 0.179, "weight_kept_percent": 95, "on_the_dopant_percent": 0.8}, "valence_edge": {"shift_eV": 0.052, "weight_kept_percent": 99, "on_the_dopant_percent": 0.4}, "free_holes": {"with_the_dopant": {"fermi_level_below_the_valence_edge_eV": 0.287, "fermi_level_below_the_conduction_edge_eV": 0.761, "absorption_edge's_rise_eV": 0.678, "optical_mass_in_electron_masses": 0.419, "unscreened_plasma_energy_eV": 1.72}, "undoped_in_a_uniform_background": {"gap_change_eV": -0.004, "fermi_level_below_the_valence_edge_eV": 0.303, "absorption_edge's_rise_eV": 0.563, "optical_mass_in_electron_masses": 0.402, "unscreened_plasma_energy_eV": 1.76}, "undoped_with_rigid_bands": {"fermi_level_below_the_valence_edge_eV": 0.305, "absorption_edge's_rise_eV": 0.568, "optical_mass_in_electron_masses": 0.4, "unscreened_plasma_energy_eV": 1.76, "states_at_the_fermi_level_per_eV_cm3": 4.9e+21}}, "band_at_the_fermi_surface": {"slope_over_the_undoped_band's": 0.95, "at_each_pair_of_k_points": [0.95, 0.95, 0.96, 0.96], "with_only_the_seven_nearest_put_down_to_the_array": 0.95, "with_the_array's_own_slowing": 0.94, "weight_kept_percent": 96, "on_the_dopant_percent": 0.6, "mostly_in_its_shell": "p", "on_the_replaced_atom_when_undoped_percent": 1.4}, "scattering_potential_for_holes_eV_ang3": 29.0}}, "run_times": ["PBEsol relaxation of a doped cell in VASP, 6 runs (64 atoms): 314 to 726 s each on 8 vCPUs (AMD EPYC).", "r²SCAN relaxation of a doped cell in VASP, 2 runs (64 atoms): 655 to 2,809 s each on 32 vCPUs (AMD EPYC, Intel Xeon).", "r²SCAN relaxation of a doped cell in VASP (32 atoms): 475 s on 8 vCPUs (AMD EPYC).", "r²SCAN bands of the doped cell in VASP (32 atoms): 694 s on 16 vCPUs (Intel Xeon).", "r²SCAN stress of the doped cell in VASP (32 atoms): 776 s on 16 vCPUs (AMD EPYC).", "r²SCAN stress of the undoped cell in VASP (32 atoms): 1,117 s on 16 vCPUs (AMD EPYC).", "r²SCAN bands of the undoped cell in VASP (32 atoms): 770 s on 16 vCPUs (AMD EPYC).", "r²SCAN bands of the undoped cell with carriers in a uniform background in VASP (32 atoms): 733 s on 16 vCPUs (Intel Xeon).", "TASK bands of the doped cell in VASP (32 atoms): 764 s on 16 vCPUs (AMD EPYC).", "TASK bands of the undoped cell in VASP (32 atoms): 873 s on 16 vCPUs (AMD EPYC).", "TASK bands of the undoped cell with carriers in a uniform background in VASP (32 atoms): 780 s on 16 vCPUs (Intel Xeon).", "LAK bands of the doped cell in VASP (32 atoms): 733 s on 16 vCPUs (AMD EPYC).", "LAK bands of the undoped cell in VASP (32 atoms): 659 s on 16 vCPUs (AMD EPYC).", "LAK bands of the undoped cell with carriers in a uniform background in VASP (32 atoms): 879 s on 16 vCPUs (AMD EPYC).", "HSE06 bands of the doped cell in VASP (32 atoms): 1,957 s on 32 vCPUs (AMD EPYC).", "HSE06 bands of the undoped cell in VASP (32 atoms): 1,951 s on 32 vCPUs (AMD EPYC).", "HSE06 bands of the undoped cell with carriers in a uniform background in VASP (32 atoms): 1,694 s on 32 vCPUs (AMD EPYC)."]}